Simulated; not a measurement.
{"formula": "Fe3N2", "space_group": "Pbcm", "property": "electric field gradients and quadrupole couplings", "method": {"name": "r²SCAN", "program": "dft", "known_error": "In our tests on 74 crystals, none a known magnet or with a U, 83 quadrupole couplings lay typically 10% from the measured ones, but small ones can be far off, and in four salts with nearly degenerate d orbitals Fe's Mössbauer splittings were mostly 1.6 to 3 times too large."}, "notes": ["The gradients are for atoms at rest. Vzz is the tensor's principal value of largest size. A coupling is the size of eQVzz/h, for the isotope's tabulated quadrupole moment Q (Stone, IAEA, INDC(NDS)-0833, 2021). A site's number counts its element's sites in the structure's order.", "The gradients are those of the magnetic state, whose order, uneven filling of the orbitals or slight distortion can give a site a gradient or an asymmetry that the structure's symmetry forbids. Where it makes a site's atoms differ, the largest is given. An NQR line leaves out the hyperfine field of that order, which would split it.", "The remaining notes are on the crystal's structure and ground state.", "r²SCAN can give a metal moments that are too large, or that the real one lacks, and can choose the wrong order."], "caution": "Some of these results are doubtful; see the notes after them.", "values": {"sites": {"Fe1": {"Vzz_1e21_V_per_m2": 6.76, "asymmetry": 0.63}, "Fe2": {"Vzz_1e21_V_per_m2": 4.38, "asymmetry": 0.44}, "N1": {"Vzz_1e21_V_per_m2": 1.25, "asymmetry": 0.78, "Vzz_axis": "at 72° to its shortest bond (to Fe)", "isotope": "14N", "quadrupole_coupling_size_MHz": 0.616, "highest_NQR_line_MHz": 0.582}, "N2": {"Vzz_1e21_V_per_m2": 3.0, "asymmetry": 0.23, "Vzz_axis": "along c", "isotope": "14N", "quadrupole_coupling_size_MHz": 1.48, "highest_NQR_line_MHz": 1.2}}}, "structure": {"cell": {"a": 3.086, "b": 5.709, "c": 12.033}, "sites": [["Fe", "4d", 0.2466, 0.0789, 0.25], ["Fe", "8e", 0.2198, 0.1035, 0.5809], ["N", "4c", 0.745, 0.25, 0], ["N", "4d", 0.2666, 0.4069, 0.25]], "relaxed_in": "r²SCAN", "starting_structure": "a calculated one from the Open Quantum Materials Database"}, "ground_state": {"method": "r²SCAN", "program": "dft", "energy_above_hull_meV_per_atom": 155, "magnetic_order": "antiferromagnetic"}, "notes_on_the_results": {"notes": ["By Löwdin's projections, N1's p orbital along the axis of Vzz holds 1.48 electrons, and the two across it 1.49 each on average; N2's p orbital along the axis of Vzz holds 1.46 electrons, and the two across it 1.51 each on average. These counts move charge from anions to cations, so they compare only between sites with like neighbours, and to about 0.03 electron. In our tests an imbalance of under 0.2 electron followed the gradient poorly.", "At Fe1 and Fe2, a coarser mesh of k-points may change the gradient by up to a quarter, or by 0.04 × 10²¹ V/m² where it is small.", "The remaining notes are on the crystal's structure and ground state.", "The crystal's relaxation began in space group Pnma with 20 atoms in the primitive cell, and didn't keep that symmetry."]}, "run_times": {"this_property": ["r²SCAN single point with electric field gradients, 2 runs (40 atoms, spin-polarised): 85 s (128 k-points) and 2.2 min (252 k-points) on 16 vCPUs (AMD EPYC).", "r²SCAN single point (40 atoms, 192 k-points, spin-polarised): 2.8 min on 16 vCPUs (AMD EPYC).", "Together these used 1.7 vCPU-hours."]}}